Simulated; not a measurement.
{"conductor": "RuAl (CsCl type)", "space_group": "Pm-3m (221)", "shape": "a free-standing (110) film", "atoms_in_the_bare_cut's_repeat": "Al5Ru5", "cover_on_the_upper_face": "H", "nominal_thickness_nm_at_r²SCAN's_lattice": 1.05, "series": ["The (110) films of RuAl (CsCl type), with H on the upper face", "Covers on the 1.05 nm (110) film of RuAl (CsCl type)"], "about": "The ballistic conductance counts the channels that are open along the current, with the atoms at rest. It's the most that this perfect periodic structure could pass, with ideal contacts, and isn't a resistivity: a real line conducts far less once it's longer than a mean free path, and roughness can scatter its surface's states most.", "method": "Plane-wave PAW DFT in VASP, in r²SCAN, PBEsol and RPBE, at 450 eV, with the datasets H, Al and Ru_pv, about 13 Å of vacuum and no dipole correction. The structure is r²SCAN's, and in PBEsol and RPBE it's scaled evenly to that method's own bulk volume, without being relaxed again. The self-consistent run, which gives the work function, has a Gaussian smearing of 0.06 eV, and k-points that span 60 Å or more. In its fixed potential we took the bands and their slopes at 176 k-points in r²SCAN. Our own script then continued each level linearly across its cell of that mesh, found the chemical potential at 300 K, and averaged the number of open channels over the electrons' energies. The bulk's values are calculated likewise, along the same direction. The nominal thickness is that of a layer that holds the conductor's atoms at the bulk's mean volume for an atom. The adsorption energy is over the bare film and half of a molecule of H2, at 0 K and with no zero-point energy, so a negative one binds. 1 fΩ m² is 10⁻¹⁵ Ω m², and one quantum is 77.5 µS.", "structure_found_by": "It's a flat cut through the crystal. It keeps r²SCAN's bulk lattice along its plane, in the shortest repeat. PBEsol relaxed all its atoms, both as cut and from a shaken start with no symmetry. The shaken one ended no lower, to within 5 meV, so r²SCAN then relaxed the other. Longer repeats and other packings weren't searched, so it needn't be the lowest form, and a real film might reconstruct or break up. One H atom in each repeat was then set on the upper face at 6 places in turn, and the whole film was shaken and relaxed in PBEsol. Those ended up to 1.18 eV apart, and r²SCAN relaxed the lowest, in any symmetry that it nearly had and that cost it no energy. Other coverages, other orders and starts beneath the face weren't tried. The cover has one atom in each repeat of the bare film, or 7.9 per nm². It's perfectly ordered, so it changes the bands but scatters nothing. Its atoms lie 3.0 Å apart, in rows that are 4.2 Å apart and run at 0° to [001] and 90° to [1-10]. r²SCAN's relaxation has 0.1 eV of smearing, and k-points that span 40 Å or more. With those it also tried a start with parallel moments and one with mixed signs. The cell is 0.006 eV lower with moments, so it was relaxed again with them, and the other methods start from those. Each method's final run also started from larger moments, whose state is taken, with no further relaxation, if it's over 3 meV lower. Another magnetic order may be lower still. The bare film, with which it's compared, is magnetic.", "tests": "Our sums gave free electrons' exact conductance within 1% in one, two and three dimensions, but they can miscount at a node or a small gap, usually upwards, unless the mesh there is very fine. Several metals' bulk conductances are within about 1% of those that a second code, our DFT code, gave by another method, and CoSi's and CuAl2's within 3%. A finer mesh moved most tested bulks' by at most about 1%. In seven films, of Cu, Ru, Mo, NiAl, MoP, CoSi and NbAs, a cutoff of 600 eV, 5 Å more vacuum, denser k-points or a finer mesh for the bands moved r²SCAN's conductance by at most 1.1%, its excess energy by 0.4% and its work function by 0.03 eV (0.7%). ", "lab_check": "The conductance hasn't been checked against measurements. The work functions missed our check, on 24 clean faces of ten elements, in films of 1.5 nm or more, against Derry, Kern and Worth's recommended values (as arXiv:1902.07811 quotes them). On average r²SCAN's were 0.28 eV (5.9%) off, PBEsol's 0.20 eV (4.2%) and RPBE's 0.41 eV (8.7%), mostly too low, where our mark was 5%. Their changes between faces were 38 to 43% off, against a mark of 35%, though about 89% had the right sign.", "doubts": ["Some of these results are doubtful; see the notes after them."], "results": {"r²SCAN": {"ballistic_conductance_along": {"[001]": {"in_quanta_of_2e2_over_h_per_nm_of_width": 13.5, "per_area_of_the_cross_section_per_fOhm_m2": 0.992, "the_bulk's_per_fOhm_m2": 1.27, "over_the_bulk's": 0.783, "over_the_bare_film's": 0.882, "quanta_with_the_chemical_potential_shifted_by_eV": {"-0.2": 14.9, "-0.1": 13.9, "+0.1": 13.3, "+0.2": 13.1}, "percent_in_the_up_spin": 49, "conductivity_over_the_bulk's_if_all_states_had_one_lifetime": 0.6}, "[1-10]": {"in_quanta_of_2e2_over_h_per_nm_of_width": 9.97, "per_area_of_the_cross_section_per_fOhm_m2": 0.733, "the_bulk's_per_fOhm_m2": 1.36, "over_the_bulk's": 0.538, "over_the_bare_film's": 0.8, "quanta_with_the_chemical_potential_shifted_by_eV": {"-0.2": 13.2, "-0.1": 11.6, "+0.1": 8.74, "+0.2": 7.74}, "percent_in_the_up_spin": 45, "conductivity_over_the_bulk's_if_all_states_had_one_lifetime": 0.449}}, "density_of_states_at_the_chemical_potential_per_eV_and_atom_of_the_conductor": 0.806, "the_bulk's_density_of_states": 0.773, "mean_of_the_two_faces'_work_functions_eV": 4.87, "adsorption_energy_eV_per_atom": -0.8, "moments_in_the_atoms'_spheres_muB": {"least": -0.04, "most": 0.41, "sum": 0.46}}, "PBEsol": {"lengths_scaled_by": 0.9978, "ballistic_conductance_along": {"[001]": {"in_quanta_of_2e2_over_h_per_nm_of_width": 13.3, "per_area_of_the_cross_section_per_fOhm_m2": 0.982, "the_bulk's_per_fOhm_m2": 1.28, "over_the_bulk's": 0.767, "over_the_bare_film's": 0.838, "quanta_with_the_chemical_potential_shifted_by_eV": {"-0.2": 14.8, "-0.1": 14.8, "+0.1": 13.5, "+0.2": 14.1}, "conductivity_over_the_bulk's_if_all_states_had_one_lifetime": 0.569}, "[1-10]": {"in_quanta_of_2e2_over_h_per_nm_of_width": 9.71, "per_area_of_the_cross_section_per_fOhm_m2": 0.715, "the_bulk's_per_fOhm_m2": 1.37, "over_the_bulk's": 0.522, "over_the_bare_film's": 0.775, "quanta_with_the_chemical_potential_shifted_by_eV": {"-0.2": 13.2, "-0.1": 11.6, "+0.1": 8.72, "+0.2": 7.84}, "conductivity_over_the_bulk's_if_all_states_had_one_lifetime": 0.434}}, "density_of_states_at_the_chemical_potential_per_eV_and_atom_of_the_conductor": 0.83, "the_bulk's_density_of_states": 0.794, "mean_of_the_two_faces'_work_functions_eV": 4.92, "adsorption_energy_eV_per_atom": -0.94, "moments_in_the_atoms'_spheres_muB": "none"}, "RPBE": {"lengths_scaled_by": 1.0125, "ballistic_conductance_along": {"[001]": {"in_quanta_of_2e2_over_h_per_nm_of_width": 13.4, "per_area_of_the_cross_section_per_fOhm_m2": 0.974, "the_bulk's_per_fOhm_m2": 1.24, "over_the_bulk's": 0.785, "over_the_bare_film's": 0.871, "quanta_with_the_chemical_potential_shifted_by_eV": {"-0.2": 14.7, "-0.1": 14.9, "+0.1": 13.6, "+0.2": 13.3}, "conductivity_over_the_bulk's_if_all_states_had_one_lifetime": 0.574}, "[1-10]": {"in_quanta_of_2e2_over_h_per_nm_of_width": 9.74, "per_area_of_the_cross_section_per_fOhm_m2": 0.707, "the_bulk's_per_fOhm_m2": 1.33, "over_the_bulk's": 0.532, "over_the_bare_film's": 0.779, "quanta_with_the_chemical_potential_shifted_by_eV": {"-0.2": 13.3, "-0.1": 11.5, "+0.1": 8.68, "+0.2": 7.44}, "conductivity_over_the_bulk's_if_all_states_had_one_lifetime": 0.442}}, "density_of_states_at_the_chemical_potential_per_eV_and_atom_of_the_conductor": 0.881, "the_bulk's_density_of_states": 0.855, "mean_of_the_two_faces'_work_functions_eV": 4.71, "adsorption_energy_eV_per_atom": -0.59, "moments_in_the_atoms'_spheres_muB": "none"}}, "agreement_on_the_conductance_per_area": {"[001]": {"range_across_methods_as_percent_of_their_mean": 2, "it_is": "below the bulk's in every method"}, "[1-10]": {"range_across_methods_as_percent_of_their_mean": 4, "it_is": "below the bulk's in every method"}}, "inside_the_film": {"about": "In r²SCAN. The shares of the conductance along [001] weigh each state by its projections on the atoms' spheres, which favour d orbitals.", "layers": 5, "spacings_of_the_top_layers_in_the_bulk_and_here_A": [[2.109, 2.117], [2.109, 2.101], [2.109, 2.098]], "the_cover": {"atoms_per_nm2": 7.9, "height_over_the_conductor's_highest_atom_A": 0.97, "bonds_within_1.25_times_its_shortest_A": {"Ru": [1.82, 1.82], "Al": [2.06]}, "percent_of_the_conductance": 0.2}, "percent_of_the_conductance_by_layer_from_the_top": [["AlRu", 18.0], ["AlRu", 17.3], ["AlRu", 20.6], ["AlRu", 20.2], ["AlRu", 23.7]]}, "structure_in_r²SCAN": {"repeat_A": [[2.983, 0.0, 0.0], [0.0, 4.2186, 0.0]], "currents'_directions": {"[001]": [1.0, 0.0, 0.0], "[1-10]": [0.0, 1.0, 0.0]}, "atoms_A": [["Al", 1.424, 2.139, 7.513], ["Ru", -0.068, 0.029, 7.501], ["Al", 1.424, 0.029, 9.61], ["Ru", -0.068, 2.139, 9.596], ["Al", 1.424, 2.134, 11.691], ["Ru", -0.068, 0.024, 11.71], ["Al", 1.424, 0.034, 13.816], ["Ru", -0.068, 2.14, 13.788], ["Al", 1.424, 2.157, 15.857], ["Ru", -0.068, 0.039, 15.98], ["H", 1.424, 0.413, 16.952]], "their_moments_muB": [-0.01, 0.43, -0.01, 0.14, 0.0, 0.0, 0.0, 0.01, 0.0, 0.03, 0.0]}, "notes_on_the_results": {"doubts": ["It has moments in r²SCAN, unlike the bulk in these runs. r²SCAN tends to overestimate a metal's moments, so they may be too large or spurious.", "The methods differ by over half on the largest moment, which is part of their spread."]}, "run_times": ["r²SCAN relaxation of a bulk crystal, in VASP (2 atoms): 20 s on 16 vCPUs (AMD EPYC).", "r²SCAN bands of a bulk crystal, in VASP (2 atoms): 431 s on 16 vCPUs (Intel Xeon).", "PBEsol relaxation of a bulk crystal, in VASP, 2 runs (2 atoms): 6 to 12 s each on 16 vCPUs (AMD EPYC, Intel Xeon).", "PBEsol bands of a bulk crystal, in VASP (2 atoms): 132 s on 16 vCPUs (Intel Xeon).", "RPBE relaxation of a bulk crystal, in VASP, 2 runs (2 atoms): 7 to 16 s each on 16 vCPUs (AMD EPYC).", "RPBE bands of a bulk crystal, in VASP (2 atoms): 176 s on 16 vCPUs (Intel Xeon).", "PBEsol relaxation of a film, in VASP, 9 runs (10 to 11 atoms): 54 to 1,190 s each on 16 vCPUs (AMD EPYC, Intel Xeon).", "r²SCAN relaxation of a film, in VASP, 4 runs (10 to 11 atoms): 289 to 1,276 s each on 16 vCPUs (AMD EPYC, Intel Xeon).", "r²SCAN single point of a film, in VASP, 7 runs (10 to 11 atoms): 405 to 1,303 s each on 16 vCPUs (AMD EPYC).", "r²SCAN bands of a film, in VASP, 2 runs (10 to 11 atoms): 3,180 to 3,334 s each on 16 vCPUs (AMD EPYC, Intel Xeon).", "r²SCAN single point of a bulk crystal, in VASP (2 atoms): 220 s on 16 vCPUs (AMD EPYC).", "PBEsol bands of a film, in VASP, 2 runs (10 to 11 atoms): 862 to 1,177 s each on 16 vCPUs (AMD EPYC).", "PBEsol single point of a film, in VASP, 3 runs (10 to 11 atoms): 336 to 468 s each on 16 vCPUs (AMD EPYC).", "PBEsol single point of a bulk crystal, in VASP (2 atoms): 42 s on 16 vCPUs (AMD EPYC).", "RPBE bands of a film, in VASP, 2 runs (10 to 11 atoms): 776 to 909 s each on 16 vCPUs (AMD EPYC).", "RPBE single point of a film, in VASP, 3 runs (10 to 11 atoms): 315 to 470 s each on 16 vCPUs (AMD EPYC, Intel Xeon).", "RPBE single point of a bulk crystal, in VASP (2 atoms): 80 s on 16 vCPUs (AMD EPYC).", "PBEsol relaxation of a film, in VASP, which ended unfinished (11 atoms): 1,259 s on 16 vCPUs (AMD EPYC).", "r²SCAN relaxation of a molecule, in VASP, 2 runs (2 atoms): 26 to 31 s each on 16 vCPUs (AMD EPYC).", "r²SCAN single point of a molecule, in VASP (2 atoms): 12 s on 16 vCPUs (AMD EPYC).", "PBEsol relaxation of a molecule, in VASP, 2 runs (2 atoms): 6 to 11 s each on 16 vCPUs (AMD EPYC, Intel Xeon).", "PBEsol single point of a molecule, in VASP (2 atoms): 7 s on 16 vCPUs (AMD EPYC).", "RPBE relaxation of a molecule, in VASP, 2 runs (2 atoms): 6 to 25 s each on 16 vCPUs (AMD EPYC).", "RPBE single point of a molecule, in VASP (2 atoms): 8 s on 16 vCPUs (AMD EPYC)."]}